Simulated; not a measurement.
{"formula": "ErInSnCl6", "space_group": "P312", "property": "refractive index and optical absorption", "method": {"name": "r²SCAN+rVV10 by independent particles, moved to HSE06's gap, without excitons, local fields, phonons or spin–orbit coupling", "program": "our DFT code", "known_error": "We have no test with 4f electrons held in the core, and in our tests on 54 other crystals with direct gaps over 1.2 eV, it missed the refractive index measured below the gap by 3% on average."}, "notes": ["The 4f electrons of Er are held in the core, so every transition from or to them is missing, and the real crystal can absorb light below these onsets.", "The onsets rest on HSE06's gap, which is too narrow in such halides, and leave out excitons, which lower a real edge and so take back part of that error. In our tests on five, that gap lay from 1.5 eV under the measured edge of absorption to 0.3 above it.", "The remaining notes are on the crystal's structure and ground state.", "Er is calculated as trivalent, with its 4f electrons held in the core, so their moment and levels are left out. Its PAW file is pslibrary's, regenerated with an added f projector that was set by agreement with VASP.", "The gap in r²SCAN+rVV10 is usually too narrow, but the 4f levels that are left out, above all Pr's and Tb's, can really lie inside a wide gap, and make the real one narrower still.", "With spin–orbit coupling a gap in r²SCAN+rVV10 is usually too narrow, so it needn't be nearer the real one than the gap without.", "The ground state's values with spin–orbit coupling are our DFT code's without it, plus the changes that VASP finds in r²SCAN, since our DFT code can't add it with our PAW files that hold 4f electrons in the core."], "caution": "Some of these results are doubtful; see the notes after them.", "values": {"refractive_index_at_long_wavelengths": 1.94, "electronic_permittivity": 3.78, "refractive_index_at_589_nm": 2.02, "refractive_index_at_589_nm_by_polarisation": {"across c": 2.04, "along c": 1.98}, "birefringence_at_long_wavelengths": 0.051, "birefringence_at_589_nm": 0.055, "abbe_number": 17, "onset_of_direct_absorption_at_1_per_μm_eV": 4.1, "onset_above_band_gap_eV": 0.04, "onset_of_direct_absorption_at_10_per_μm_eV": 4.52, "direct_absorption_at_589_nm_per_μm": 0, "efficiency_of_an_ideal_solar_cell_0.5_μm_thick_by_direct_absorption_percent": 0.0}, "structure": {"cell": {"a": 7.16, "c": 6.364}, "sites": [["Er", "1a", 0, 0, 0], ["In", "1d", "1/3", "2/3", 0.5], ["Sn", "1e", "2/3", "1/3", 0], ["Cl", "6l", 0.3104, 0.0248, 0.2359]], "relaxed_in": "r²SCAN+rVV10", "starting_structure": "a calculated one from the Alexandria database"}, "ground_state": {"method": "r²SCAN+rVV10", "program": "our DFT code", "energy_above_hull_meV_per_atom": 56, "magnetic_order_without_4f_moments": "none"}, "notes_on_the_results": {"notes": ["Every transition is moved up by 0.55 eV, which makes the least direct gap 4.08 eV, as in HSE06. The band gap in HSE06 is 4.05 eV, and without phonons nothing is absorbed between the two.", "The transition across r²SCAN+rVV10's least direct gap, at Γ, is allowed: its Kane energy 2|p|²/m is 1.26 eV, as a mean over polarisations (0.00 across c and 3.8 along c).", "Some polarisation reaches 1 per μm at 4.08 eV, and at 4.39 eV all of them do, a spread of 0.31 eV. By axis, it is first reached at 4.39 eV across c and 4.08 eV along c.", "Up to 11 eV, the mean ε₂, smoothed by 0.1 eV, has peaks of 8.4 at 5.0 eV and 5.7 at 6.8 eV.", "Spin–orbit coupling, which is left out, narrows the least direct gap by an estimated 0.06 eV, and may move the onsets by as much.", "The remaining notes are on the crystal's structure and ground state.", "The ground state's band edges weren't searched for again with spin–orbit coupling, so its gap with that may be too wide."]}, "run_times": {"this_property": ["Our DFT code, HSE06 single point with band energies (9 atoms, 3×3×3 k-mesh, bands at 5 k-points): 57 s on 16 vCPUs (Intel Xeon).", "Our DFT code, r²SCAN+rVV10 single point with independent-particle optics (9 atoms, 80 k-points, 95 bands, k·p interpolation between the k-points): 49 s on 4 vCPUs (Intel Xeon).", "Our DFT code, r²SCAN+rVV10 single point with independent-particle optics (9 atoms, 80 k-points, 1 k-point for the optics, 29 empty bands): 21 s on 4 vCPUs (Intel Xeon).", "Together these used 20 vCPU-minutes."]}}